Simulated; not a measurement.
{"formula": "AgAsTeO6", "space_group": "P-31c", "property": "self-trapping of a carrier as a small polaron", "of": {"carrier": "electron"}, "method": {"name": "r²SCAN supercell at one k-point, searched from several distortions in PBEsol, with the carrier's self-interaction avoided by taking its energy from an orbital of the distorted, neutral cell and its forces from a run with a twentieth of it, and corrected for the cell's size", "program": "VASP 6.6.1, with our DFT code for the permittivities, and pydefect 0.10.1 for the correction", "known_error": "In 34 cases in oxides and halides, of which only three were free holes, it agreed with measurement on whether a carrier traps itself."}, "notes": ["A starting distortion around a single atom was calculated for Te, and for no other element.", "The values leave out spin–orbit coupling.", "The remaining notes are on the crystal's structure and ground state.", "r²SCAN puts Cu's and Ag's filled d levels too high, so such a compound's gap is typically 0.8 to 1.5 eV too narrow, and can close."], "structure": {"cell": {"a": 5.023, "c": 10.606}, "sites": [["Ag", "2b", 0, 0, 0], ["As", "2c", "1/3", "2/3", 0.25], ["Te", "2d", "2/3", "1/3", 0.25], ["O", "12i", 0.0135, 0.3848, 0.1504]], "relaxed_in": "r²SCAN", "starting_structure": "a calculated one from the Alexandria database"}, "values": {"trapping_energy_eV": 0.0}, "ground_state": {"method": "r²SCAN", "program": "our DFT code", "energy_above_hull_meV_per_atom": 0, "magnetic_order": "none"}, "notes_on_the_results": {"notes": ["The supercell has 72 atoms, and its images lie 10.0 Å apart. In that cell, at one mean-value k-point, away from Γ, VASP relaxed one starting distortion with PBEsol, in which it never bound the electron, and then that one with r²SCAN. In r²SCAN, at that k-point, the undistorted cell's lowest empty orbital is 57% on O, 18% on Te, 13% on As and 13% on Ag, counting only what lies within spheres about the atoms, which would miss much of it if it is s-like.", "No self-trapped electron was found. Held on and around one Te (one with 6 O neighbours), it costs 0.52 eV more than a free electron at the conduction-band bottom, and is on the verge of spreading out. So the trapping energy is given as 0. A large polaron, wider than the cell, isn't ruled out."]}, "run_times": {"this_property": ["Our DFT code, r²SCAN single point (18 atoms, 48 k-points): 11 s on 4 vCPUs (Intel Xeon).", "Our DFT code, r²SCAN DFPT Γ-point phonons, permittivity and Born charges with their ground state (18 atoms, 108 k-points, further k-points of its own for the field's response): 1.8 min on 16 vCPUs (Intel Xeon).", "pydefect, finite-size charge corrections, 2 runs: 3 to 6 s each on 4 vCPUs (AMD EPYC)."]}}